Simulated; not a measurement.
{"formula": "MnAu3Te4", "space_group": "P-43m", "property": "Mössbauer parameters", "of": {"nucleus": "197Au"}, "method": {"name": "r²SCAN+rVV10", "program": "dft", "known_error": "Those of linear gold(I) were 11 to 38% too small, and those of square-planar gold(III) up to 1.9 mm/s off, most of all where the measured one is near zero. These runs use the DFT code's usual PAW data, as the ground state did."}, "notes": ["The hyperfine field rests on the calculated magnetic order, leaves out its orbital and dipolar parts, which can be as large, and isn't given as a value. It has hardly been tested at this nucleus, and may be several times off.", "Spin–orbit coupling is left out, which can move the gradients at and beside Au and Te. In our tests it moved some heavy elements' by next to nothing, and Bi's in Bi₂Se₃ by over half.", "The gradients are those of the magnetic state, whose order, uneven filling of the orbitals or slight distortion can give a site a gradient or an asymmetry that the structure's symmetry forbids.", "The remaining notes are on the crystal's structure and ground state.", "r²SCAN+rVV10 can give a metal moments that are too large, or that the real one lacks, and can choose the wrong order."], "structure": {"cell": {"a": 5.965}, "sites": [["Mn", "1a", 0, 0, 0], ["Au", "3d", 0.5, 0, 0], ["Te", "4e", 0.28, 0.28, 0.28]], "relaxed_in": "r²SCAN+rVV10", "starting_structure": "a calculated one from the Alexandria database"}, "values": {"sites": {"Au": {"isomer_shift_mm_per_s": null, "quadrupole_splitting_mm_per_s": -0.29, "Vzz_1e21_V_per_m2": -2.73, "asymmetry": 0, "Vzz_axis": "along ⟨100⟩ (towards a neighbouring Mn)", "contact_hyperfine_field_T": null}}}, "ground_state": {"method": "r²SCAN+rVV10", "program": "dft", "energy_above_hull_meV_per_atom": 98, "magnetic_order": "antiferromagnetic"}, "notes_on_the_results": {"notes": ["The parameters are for atoms at rest. Velocities are for the γ ray of 77.3 keV. The splitting has the sign of eQVzz, for the ground level's tabulated quadrupole moment Q of +547 mb (Stone, IAEA, INDC(NDS)-0833, 2021).", "At Au the isomer shift comes out as +1.35 mm/s.", "At Au the calculation gives a contact hyperfine field of zero.", "By Löwdin's projections in the DFT code, Au's d orbitals hold 9.67 electrons, and dxy + dx²−y² − (dxz + dyz)/2 − dz² is −0.07, with z along the axis of Vzz. These counts move charge from anions to cations, so they compare only between sites with like neighbours, and to about 0.03 electron. A positive imbalance makes Vzz more positive, but uneven p orbitals, which aren't counted, often outweigh it.", "The isomer shift is against a source in Pt, from the density at the nucleus by a straight line that is fitted to the measured shifts of 12 sites. It misses those by nearly a fifth of their range, so the shift isn't given as a value."]}, "run_times": {"this_property": ["r²SCAN+rVV10 single point with electric field gradients (16 atoms, 8×8×8 k-mesh, spin-polarised): 2.9 min on 4 vCPUs (Intel Xeon).", "r²SCAN+rVV10 single point with electric field gradients on a coarser k-mesh as a check (16 atoms, 6×6×6 k-mesh, spin-polarised): 1.8 min on 4 vCPUs (Intel Xeon).", "r²SCAN+rVV10 single point (16 atoms, 6×6×6 k-mesh, spin-polarised): 50 s on 16 vCPUs (Intel Xeon).", "Together these used 32 vCPU-minutes."]}}